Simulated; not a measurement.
{"formula": "SbTeAt", "space_group": "P3m1", "property": "refractive index and optical absorption", "method": {"name": "r²SCAN with spin–orbit coupling, by independent particles, with the shift that would give HSE06's gap without the coupling, and without excitons, local fields or phonons", "program": "dft", "known_error": "In our tests it missed 15 measured gaps of compounds of Tl, Pb or Bi by 0.4 eV on average, mostly too low, and eight refractive indices were 4% too high."}, "notes": ["Each transition is smeared by 0.1 eV, which limits how well an onset is placed.", "The remaining notes are on the crystal's structure and ground state.", "Nearly all the compounds of At from which the hull is built are copies of like elements' compounds, so a missing competing phase is likelier than usual.", "Spin–orbit coupling, left out unless a result names it, is strong in At. In our r²SCAN tests it raised four astatides' formation energies by 0.2 eV per At atom, lowered KAtF₄'s by as much, and narrowed the astatides' gaps by up to 0.9 eV.", "The ground state's two gaps alone don't show whether spin–orbit coupling has inverted the bands.", "Without spin–orbit coupling, a narrow gap in r²SCAN+rVV10 of a compound of Sb, Te, Hg or Tl can be too wide as well as too narrow.", "With spin–orbit coupling a gap in r²SCAN+rVV10 is usually too narrow, unless the bands are inverted, so it needn't be nearer the real one than the gap without."], "caution": "Some of these results are doubtful; see the notes after them.", "structure": {"cell": {"a": 4.299, "c": 7.007}, "sites": [["Sb", "1a", 0, 0, 0], ["Te", "1b", "1/3", "2/3", 0.2365], ["At", "1c", "2/3", "1/3", 0.6934]], "relaxed_in": "r²SCAN+rVV10", "starting_structure": "a guess, made by putting other elements into another crystal's structure, with its cell estimated from like compounds, by learned potentials and a fit to DFT's volumes"}, "values": {"refractive_index_at_long_wavelengths": 4.68, "electronic_permittivity": 21.9, "refractive_index_at_589_nm": 4.23, "refractive_index_at_589_nm_by_polarisation": {"across c": 4.04, "along c": 4.8}, "birefringence_at_long_wavelengths": 0.848, "birefringence_at_589_nm": 0.759, "abbe_number": null, "onset_of_direct_absorption_at_1_per_μm_eV": 0.41, "onset_above_band_gap_eV": 0.03, "onset_of_direct_absorption_at_10_per_μm_eV": 1.0, "direct_absorption_at_589_nm_per_μm": 52, "efficiency_of_an_ideal_solar_cell_0.5_μm_thick_by_direct_absorption_percent": 8.7}, "ground_state": {"method": "r²SCAN+rVV10", "program": "dft", "energy_above_hull_meV_per_atom": 0, "magnetic_order": "none"}, "notes_on_the_results": {"notes": ["Every transition is moved up by 0.13 eV, which without the coupling would make the least direct gap 1.04 eV, as in HSE06. The coupling narrows r²SCAN's least direct gap by 0.65 eV, to 0.25 eV, which the shift makes 0.38 eV. It narrows r²SCAN's band gap by 0.62 eV, and the same change turns the 1.00 eV in HSE06 into 0.38 eV.", "Some polarisation reaches 1 per μm at 0.39 eV, and at 0.75 eV all of them do, a spread of 0.36 eV. By axis, it is first reached at 0.39 eV across c and 0.75 eV along c.", "Up to 7 eV, the mean ε₂, smoothed by 0.1 eV, has a peak of 23 at 2.7 eV.", "Light of 589 nm lies above the direct gap, so the index there is the real part of a complex one, which we haven't tested and which can change fast with the wavelength. The mean index doesn't rise from 656 nm to 486, where it is 4.73 and 3.97, so it has no Abbe number.", "Sunlight (AM1.5G) offers 67.1 mA/cm² above the band gap of 0.38 eV, of which a film 500 nm thick on a mirror, with no reflection at its front, absorbs 65.8. With only the radiative loss of a perfect absorber with that gap, a film's efficiency would be 8.7%.", "Without the coupling, by the same functional and shift, absorption would reach 1 per μm at 1.04 eV, which is 0.04 eV above its band gap of 1.00 eV; at 589 nm the absorption would be 40 per μm and the index 5.07; a film's efficiency would be 29.9%.", "Local fields would lower the index and the absorption most for light polarised perpendicular to its layers. In our tests on four layered semiconductors, that index less the one within the layers was 0.2 to 0.6 too high, so a large birefringence may be half the real one, and a small one many times too small or of the wrong sign. The coupling could be strong enough here to have inverted the bands, which this crystal's symmetry wouldn't show. If it has, this isn't an ordinary insulator's spectrum."]}, "run_times": {"this_property": ["r²SCAN single point, 2 runs (3 atoms): 8 s (108 k-points) and 20 s (450 k-points) on 4 vCPUs (Intel Xeon).", "r²SCAN single point with band energies, 4 runs (3 atoms, 243 k-points): from 12 s (bands at 21 k-points) to 36 s (bands at 141 k-points) on 4 vCPUs (Intel Xeon), summing to 77 s.", "HSE06 single point with band energies (3 atoms, 196 k-points, bands at 7 k-points): 84 s on 16 vCPUs (Intel Xeon).", "r²SCAN+SOC single point with band energies (3 atoms, 196 k-points, with a search for the band edges over many further k-points): 55 s on 16 vCPUs (Intel Xeon).", "r²SCAN+SOC ground state and band symmetries (3 atoms, 144 k-points): 16 s on 16 vCPUs (Intel Xeon).", "r²SCAN+SOC single point with independent-particle optics (3 atoms, 320 k-points, 20,480-point k-mesh for the optics, 40 empty bands): 26 min on 16 vCPUs (Intel Xeon).", "r²SCAN single point with independent-particle optics (3 atoms, 320 k-points, 20,480-point k-mesh for the optics, 20 empty bands): 3.5 min on 16 vCPUs (Intel Xeon).", "r²SCAN single point with independent-particle optics (3 atoms, 320 k-points, 20 empty bands, k·p interpolation between the k-points): 5.8 min on 4 vCPUs (Intel Xeon).", "Together these used 9.1 vCPU-hours."]}}